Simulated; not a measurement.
{"formula": "CuRh3O6", "space_group": "R3", "property": "relaxed structure and formation energy", "method": {"name": "r²SCAN", "program": "dft", "known_error": "On oxides and halides in our tests, it missed measured formation enthalpies by 0.07 eV per atom and volumes by 1% on average. Its competing phases and elements may have used any of our builds. Put on one zero, their energies agreed within 0.13 meV per atom in nine of ten, but about one magnetic run in fifty ended in another state."}, "notes": ["A learned potential took the relaxation's first steps, and DFT finished it. No distortion of lower symmetry was looked for, except any that an order of spins or orbitals brings, so the crystal may be unstable against one.", "The hull is built from a list of measured and predicted phases of these elements, in the same method. Most of those were relaxed by a learned potential and then loosely by DFT, which in a few left the potential's cell as it was.", "In our tests the cohesive energies of 22 transition metals missed by 0.4 eV per atom on average, and a compound carries its elements' errors in proportion.", "A label such as Rh1 counts that element's sites, in the structure's order.", "The formation energy is relative to fcc Cu, fcc Rh and O₂ molecules.", "Our list of phases has no other structure of this formula, so none was compared.", "r²SCAN binds monovalent Cu in oxides too weakly against divalent Cu and the metal, by about 0.1 eV for each Cu atom in our test against measurement. So it makes Cu₂O unstable against CuO and Cu, though the real one is stable.", "Without a U, r²SCAN can turn an insulating oxide or halide with moments into a metal.", "r²SCAN can give a metal moments that are too large, or that the real one lacks, and can choose the wrong order."], "caution": "Some of these results are doubtful; see the notes after them.", "structure": {"cell": {"a": 5.099, "c": 13.776}, "sites": [["Cu", "3a", 0, 0, 0], ["Rh", "3a", 0, 0, 0.201], ["Rh", "3a", 0, 0, 0.5077], ["Rh", "3a", 0, 0, 0.7053], ["O", "9b", 0.0029, 0.6975, 0.1057], ["O", "9b", 0.0328, 0.3646, 0.2722]], "relaxed_in": "r²SCAN", "before_relaxation": {"source": "a calculated one from the Alexandria database", "space_group": "R3", "cell": {"a": 5.184, "c": 13.936}, "sites": [["Cu", "3a", 0, 0, 0], ["Rh", "3a", 0, 0, 0.2039], ["Rh", "3a", 0, 0, 0.5114], ["Rh", "3a", 0, 0, 0.7095], ["O", "9b", 0.0018, 0.6941, 0.1097], ["O", "9b", 0.0347, 0.3632, 0.2752]]}}, "values": {"formation_energy_eV_per_atom": -0.85, "energy_above_hull_meV_per_atom": 47, "cohesive_energy_eV_per_atom": 4.58, "band_gap_eV": 0.0, "states_at_fermi_level_per_eV_per_atom": 0.12, "unenhanced_sommerfeld_coefficient_mJ_per_K2_per_mol_of_atoms": 0.28, "density_g_per_cm3": 7.52, "volume_Å3_per_atom": 10.34, "magnetic_order": "ferromagnetic", "kind_of_order_is_decided_in_this_method": true, "net_moment_μB_per_formula_unit": 2.0, "dimensions_of_bonding": 3, "is_polar": true, "nearest_neighbours_Å": {"Cu–O": 1.98, "Rh–O": 2.01}, "neighbours": {"Cu": "6 O (3 at 1.98 and 3 at 2.13 Å) [CuO₆ octahedron, angles 78 to 103°]", "Rh1": "6 O at 2.03 Å [RhO₆ octahedron, angles 83 to 99°]", "Rh2": "6 O (3 at 2.01 and 3 at 2.04 Å) [RhO₆ octahedron, angles 81 to 100°]", "Rh3": "6 O (3 at 2.01 and 3 at 2.06 Å) [RhO₆ octahedron, angles 80 to 101°]", "O1": "3 Rh (2 at 2.01 and 1 at 2.03 Å) and 1 Cu at 2.13 Å", "O2": "1 Cu at 1.98 Å and 3 Rh (1 at 2.03, 1 at 2.04 and 1 at 2.06 Å)"}, "shortest_distances_of_other_pairs_Å": {"Rh–Rh": 2.72, "Cu–Rh": 2.77}, "lowest_mixture_of_other_formulas": [{"formula": "CuRh2O4", "space_group": "Pnma", "share_of_atoms": 0.7, "formation_energy_eV_per_atom": -0.871, "structure_is_by_analogy": true}, {"formula": "RhO2", "space_group": "P4_2/mnm", "share_of_atoms": 0.3, "formation_energy_eV_per_atom": -0.956, "structure_is_from": "the Materials Project"}], "energy_above_that_mixture_meV_per_atom": 47}, "notes_on_the_results": {"notes": ["The states at the Fermi level are averaged over about 0.1 eV. Its bands overlap so little that this average may be what gives it most of them, so they and the Sommerfeld coefficient are only rough.", "Through its 6 O, Cu shares a face with 1 Rh, edges with 3 Rh, and corners with 9 Rh. Through its 6 O, Rh1 shares a face with 1 Cu, edges with 3 Rh, and corners with 3 Cu and 6 Rh (Rh–O–Rh 132 to 134°). Through its 6 O, Rh2 shares a face with 1 Rh, edges with 3 Rh, and corners with 6 Cu and 3 Rh (Rh–O–Rh 120°). Through its 6 O, Rh3 shares a face with 1 Rh, edges with 3 Cu, and corners with 9 Rh (Rh–O–Rh 120 to 134°).", "It has no gap, as the valence and conduction bands overlap, by at least 0.07 eV."]}, "run_times": {"relaxation_and_ground_state": ["The learned potential PET-MAD, first guess at the structure, which DFT may not use (10 atoms): 9 s on 4 vCPUs (AMD EPYC).", "r²SCAN single point, 11 runs (10 atoms): from 10 s (320 k-points, light settings) to 26 s (392 k-points, spin-polarised, light settings) on 4 vCPUs (Intel Xeon), summing to 3.8 min.", "r²SCAN single point, 8 runs (spin-polarised): from 5 s (20 atoms, 196 k-points, light settings) to 25 s (20 atoms, 500 k-points) on 16 vCPUs, summing to 1.8 min.", "r²SCAN relaxation (10 atoms, 432 k-points, spin-polarised, 5 steps): 11 s on 16 vCPUs (AMD EPYC).", "r²SCAN single point with band energies, 6 runs (10 atoms, 10×10×10 k-mesh, spin-polarised): from 20 s (bands at 25 k-points) to 57 s (bands at 672 k-points) on 16 vCPUs (Intel Xeon), summing to 3.6 min.", "Together these used 1.8 vCPU-hours."]}}